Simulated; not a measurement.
{"formula": "LiNpClF4", "space_group": "C2/m", "property": "Bader charges", "method": {"name": "r²SCAN+U (U = 1 eV on Np), with Bader's analysis of the density", "program": "our DFT code", "known_error": "In our tests on over 100 crystals, our DFT code's and VASP's mean charges of an element differed by 0.01 e in the median, and by about 0.3 e at most, in perchlorates, where our DFT code's match a calculation with all the electrons."}, "notes": ["A Bader charge is not an oxidation state: in a salt it's usually smaller, and in an alloy it also counts how the atoms share the space.", "Our own script averages the atoms' charges, and gives any maximum of the density on a bond between two like atoms of a non-metal or metalloid to those atoms.", "The values leave out spin–orbit coupling.", "The remaining notes are on the crystal's structure and ground state.", "The ground state's moments on neptunium are the spins alone, without the orbital moments that spin–orbit coupling brings. The real moments on neptunium, and their order, may be quite different, or they may vanish.", "r²SCAN+U can choose the wrong magnetic order, or give one to a crystal that really has none."], "caution": "The crystal's structure or ground state is in some doubt; see the notes after the results.", "values": {"mean_charges_e": {"Li": 0.92, "Np": 2.76, "Cl": -0.65, "F": -0.76}, "mean_basin_volumes_Å3": {"Li": 3.1, "Np": 16.1, "Cl": 31.4, "F": 16.1}}, "structure": {"cell": {"a": 10.276, "b": 7.101, "c": 6.889, "beta": 107.56}, "sites": [["Li", "4i", 0.1303, 0, 0.2744], ["Np", "4i", 0.2703, 0, 0.8749], ["Cl", "4i", 0.4948, 0, 0.2359], ["F", "4i", 0.0552, 0, 0.8249], ["F", "4i", 0.1983, 0, 0.5519], ["F", "8j", 0.2125, 0.1878, 0.1474]], "relaxed_in": "r²SCAN+U (U = 1 eV on Np)", "starting_structure": "a calculated one from the Alexandria database"}, "ground_state": {"method": "r²SCAN+U", "program": "our DFT code", "energy_above_hull_meV_per_atom": 19, "magnetic_order": "ferromagnetic", "kind_of_order_is_decided_in_this_method": false}, "notes_on_the_results": {"notes": ["The basins leave out 4% of the cell, where the density is under 0.001 electrons per bohr³.", "The remaining notes are on the crystal's structure and ground state.", "The magnetic order is undecided, since the lowest states are too close to rank with confidence.", "The gap depends on the order: in r²SCAN+U and on the same k-points, another state, with opposed spins and no net moment, has a gap that is 0.16 eV wider."]}, "run_times": {"this_property": ["Our DFT code, r²SCAN+U single point with Bader charges (14 atoms, 180 k-points, spin-polarised): 49 s on 16 vCPUs (Intel Xeon)."]}}